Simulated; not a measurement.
{"formula": "Cs2RbRuCl6", "space_group": "Fm-3m", "property": "a calculation that gave no result", "of": {"calculation": "a Mössbauer calculation", "settings": {"element": "Ru"}}, "method": {"name": "a Mössbauer calculation, for the crystal as relaxed in r²SCAN+rVV10", "program": "dft"}, "notes": ["The remaining notes are on the crystal's structure and ground state.", "Without a U, the gap in r²SCAN+rVV10 of a compound with moments on an open d shell can be several times too narrow.", "r²SCAN+rVV10 can choose the wrong magnetic order, or give one to a crystal that really has none."], "caution": "The crystal's structure or ground state is in some doubt; see the notes after the results.", "structure": {"cell": {"a": 10.765}, "sites": [["Cs", "8c", 0.25, 0.25, 0.25], ["Rb", "4a", 0, 0, 0], ["Ru", "4b", 0.5, 0.5, 0.5], ["Cl", "24e", 0.2805, 0, 0]], "relaxed_in": "r²SCAN+rVV10", "starting_structure": "a calculated one from the Alexandria database"}, "ground_state": {"method": "r²SCAN+rVV10", "program": "dft", "energy_above_hull_meV_per_atom": 27, "magnetic_order": "ferromagnetic", "kind_of_order_is_decided_in_this_method": false}, "notes_on_the_results": {"notes": ["The electrons settled in another state when they were calculated again.", "The remaining notes are on the crystal's structure and ground state.", "The magnetic order is undecided, since the lowest states are too close to rank with confidence.", "The gap depends on the order: in r²SCAN+rVV10 and on the same k-points, another state, with opposed spins and no net moment, has a gap that is 0.09 eV wider.", "A distortion to a lower symmetry strains the crystal by up to 0.2% and shifts atoms by up to 0.01 Å, which is averaged out in the structure that is given.", "The ground state leaves out spin–orbit coupling, which is strong on Ru, and can change or remove the moments, and with them the order and any gap."]}, "run_times": {"this_calculation": ["r²SCAN+rVV10 single point with electric field gradients, 2 runs (40 atoms, 64 k-points, spin-polarised): 6.0 to 7.5 min each on 16 vCPUs (Intel Xeon)."]}}